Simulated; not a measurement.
{"property": "adsorption energy", "adsorbate": "AsH3", "adsorbate_name": "arsine", "adsorbate_formula": "H3As", "surface": "bare Mo(110)", "series": ["Adsorption of the hydrides of Ge, As, Se and Br on bare Mo(110), changing the element", "Adsorption of the hydrides of group 15 on bare Mo(110), changing the element", "Adsorption of the compounds MH3 on bare Mo(110), changing the central atom M", "Adsorption of AsH3 on the close-packed faces of bare metals, changing the metal", "Adsorption of AsH3 on the metals, nitrides and oxides that meet in selective deposition, changing the surface"], "definition": "The energy of the slab with one adsorbate, less those of the relaxed clean slab and the free adsorbate, so that a negative one means binding. It has no zero-point, thermal or spin–orbit term.", "method": "Plane-wave PAW DFT, with a dipole correction and Gaussian smearing of 0.2 eV, extrapolated to none. r²SCAN+rVV10 relaxed the slabs at a cutoff of 570 eV with a Γ-centred 3×3 mesh. rev-vdW-DF2, vdW-DF2 and RPBE each relaxed the lowest structure and its references again, with no search of its own (so a looser form may be lower in it) and with the slab scaled to its own lattice, at 510 eV (570 for vdW-DF2). The free adsorbate is in a box, at Γ with 0.01 eV of smearing. The DFT code's cutoffs are the middle of a smooth edge, and its single points have its search for lower electronic states. The slab's runs have no spin.", "slab": "The slab was cut from the bulk crystal, with 4 atomic layers. The lowest 2 are held at the bulk's places. Its cell has 64 Mo, and one adsorbate on one side, which is 0.89 per nm².", "search": "The learned potential PET-MAD with D3 and another learned potential proposed poses from 208 starts and 48 further moves. DFT took a few steps in 9 trials, and went on to relax 6. The search was for the whole molecule, and didn't look for its reactions, whose products may lie much lower. Whichever whole structure was lowest was relaxed further, with a tolerance of 0.005 eV/Å, and 1 that then reacted was dropped, with any similar ones. Starts were put in contact, so a barrier may lie between the gas and a structure here.", "known_errors": "Against 21 measured energies of atoms, CH₃, CO and NO on late transition metals, most at a higher coverage than ours, r²SCAN+rVV10 failed our check. It missed them by 0.55 eV on average (23% of their mean), always binding too strongly, and changes between like cases by 0.14 eV (38%). The other methods' errors in the energies were 20% in rev-vdW-DF2, 8% in vdW-DF2 and 8% in RPBE. For CO and NO alone r²SCAN+rVV10's error was 51%, and it put CO on another site on 4 of 5 metals where it is measured on top. None of those adsorbates had As. Against the RPA on its own structures, on Cu, Ru, Mo and TiN, r²SCAN+rVV10 bound molecules more strongly by 0.42 eV on average (44%, in 38 cases), and atoms and radicals by 0.45 eV (12%, in 17). rev-vdW-DF2 did so by 21% and 13%. In 70 random cases, two searches that were at least as thorough as this one differed by over 0.05 eV in five (by up to 1.2 eV, or about 50%), and in a sixth only one of them found a minimum with the molecule whole. So a lower structure is missed in a few per cent or more. In 25 cases, 1.3 to 2 times the area moved the energy by 0.02 eV on average (1%), and 0.19 at most. On ten metallic faces two more held layers moved CO's and O's energies by 0.06 eV on average (2%), and by 0.13 at most.", "outcome": "Each start reacted when DFT relaxed it, or ended in or near a structure that reacted when it was relaxed further, so there is no value for the whole adsorbate. The rest is for the lowest product of those starts or of the same at other sites, which needn't be the lowest that there is.", "energy_of_that_product_eV": {"r²SCAN+rVV10": -5.38, "rev-vdW-DF2": -4.91, "vdW-DF2": -3.94, "RPBE": -4.18}, "agreement": "The 4 functionals agree on the sign. They span 1.44 eV, or 27% of r²SCAN+rVV10's value.", "in_r²SCAN+rVV10": {"geometry": {"about": "A bond here is a distance within 0.4 Å of the sum of two covalent radii, or 0.3 Å with H.", "binding": "It is split into As (bonded to the surface's Mo) and 3 × H (bonded to the surface's Mo). Within the adsorbate 3 As–H bonds opened.", "bonds_to_the_surface": {"adsorbate As (which had bonds to 3 H) to surface Mo": {"ang": [2.49, 2.5, 2.82, 2.86], "bond_index_ICOBI": [0.72, 0.7, 0.4, 0.36]}, "adsorbate H (which had bonds to 1 As) to surface Mo": {"ang": [1.91, 1.91, 1.93, 2.01, 2.01, 2.02, 2.02, 2.04, 2.05], "bond_index_ICOBI": [0.28, 0.29, 0.27, 0.22, 0.22, 0.22, 0.22, 0.2, 0.2]}}, "height_of_its_lowest_As_over_the_outermost_Mo_ang": 1.89, "largest_move_in_the_slab_but_for_H_ang": {"Mo": 0.15}, "shortest_distance_to_its_periodic_images_ang": 5.5}, "rVV10's_term_within_the_whole_eV": -0.32, "bader_charges_e": {"net_on_the_adsorbate's_atoms": -2.1, "at_its_closest_bonds_before_and_after": {"adsorbate As (which had bonds to 3 H)": [0.75, -0.65], "adsorbate H (which had bonds to 1 As)": [-0.25, -0.48], "surface Mo": [-0.07, 0.11]}}, "dipole_of_the_free_adsorbate_debye": 0.24, "work_function_clean_and_covered_eV": [4.74, 4.85], "d_band_centre_of_the_clean_site_from_the_fermi_level_eV": {"Mo": -0.22}, "other_relaxed_structures": [{"binding": "It is split into As (bonded to the surface's Mo) and 3 × H (bonded to the surface's Mo). Within the adsorbate 3 As–H bonds opened.", "energy_from_the_same_zero_eV": -4.83}], "structure": {"about": "In Å, from the slab's nearest atom, with z along the outward normal.", "cell_ang": [[10.891, 0.0, 0.0], [-3.63, 10.268, 0.0], [0.0, 0.0, 24.0]], "adsorbate": ["As -4.58 1.30 1.90", "H -3.09 -1.67 1.13", "H -1.25 0.90 1.13", "H -3.27 4.32 1.12"], "nearest_atoms_of_the_slab": ["Mo 0.00 0.00 0.00", "Mo -1.82 -2.55 0.00", "Mo -4.58 5.20 0.00", "Mo -1.81 5.13 0.00", "Mo -3.62 2.66 0.03", "Mo -2.78 0.06 0.13", "Mo -0.91 2.57 0.00", "Mo -4.57 -2.53 0.00", "Mo -5.52 -0.01 0.00", "Mo -6.37 2.58 0.07", "Mo -3.66 -1.26 -2.13", "Mo -1.83 1.31 -2.13", "Mo -2.72 3.89 -2.17", "Mo -2.75 7.73 -0.01", "Mo 1.83 2.56 -0.01", "Mo -3.61 -5.13 -0.01"]}}, "as_the_other_functionals_relaxed_it": {"rev-vdW-DF2": {"lattice_longer_by_percent": 0.1, "bond_from_its_As_to_Mo_ang": 2.51}, "vdW-DF2": {"lattice_longer_by_percent": 2.7, "bond_from_its_As_to_Mo_ang": 2.56}, "RPBE": {"lattice_longer_by_percent": 1.0, "bond_from_its_As_to_Mo_ang": 2.52}}, "orbital_levels_from_the_vacuum_eV": {"about": "An empty level within 1.2 eV of the vacuum is left out.", "r²SCAN+rVV10": {"free_adsorbate": {"highest_filled": -7.06}}}, "runs_below": "They are those on the slab with its adsorbate, and any that ran out of memory. The references' had like inputs, and are left out with their warnings. The first steps were stopped after six on purpose, which the DFT code can call a failure.", "run_times": ["relaxations with a learned potential, and not DFT (68 atoms): 14 s on one shared H100.", "search for poses with the learned potential PET-MAD-S 1.6.0 and D3 (68 atoms): 1,009 s on 16 vCPUs (AMD EPYC).", "r²SCAN+rVV10 first steps from several poses in the DFT code, 3 runs (68 atoms): 687 to 1,524 s each on 8 vCPUs (AMD EPYC).", "r²SCAN+rVV10 relaxation, 6 runs (68 atoms): 144 to 1,396 s each on 8 vCPUs (AMD EPYC, Intel Xeon).", "r²SCAN+rVV10 forces at displaced structures, for vibrations, in the DFT code (68 atoms): 3,346 s on 8 vCPUs (AMD EPYC).", "run in the DFT code that needed more memory, 2 runs: 343 to 625 s each on 8 vCPUs (AMD EPYC).", "r²SCAN+rVV10 single point, 2 runs (68 atoms): 311 to 380 s each on 16 vCPUs (AMD EPYC).", "r²SCAN+rVV10 single point, 2 runs (68 atoms): 270 to 436 s each on 8 vCPUs (AMD EPYC).", "rev-vdW-DF2 relaxation (68 atoms): 232 s on 8 vCPUs (AMD EPYC).", "rev-vdW-DF2 single point (68 atoms): 102 s on 8 vCPUs (AMD EPYC).", "vdW-DF2 relaxation (68 atoms): 196 s on 8 vCPUs (AMD EPYC).", "vdW-DF2 single point (68 atoms): 113 s on 8 vCPUs (AMD EPYC).", "RPBE relaxation (68 atoms): 247 s on 8 vCPUs (AMD EPYC).", "RPBE single point (68 atoms): 86 s on 8 vCPUs (AMD EPYC)."]}